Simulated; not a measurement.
{"formula": "RaF2", "space_group": "Fm-3m", "property": "electronic permittivity and Born charges", "method": {"name": "HSE06 perturbation theory, with the ions held, on the structure from r²SCAN", "program": "dft", "known_error": "In our tests of HSE06 on 19 crystals without moments, the electronic permittivity was typically 2% from the measured one, and at worst 35% too low."}, "notes": ["The indices and the reflectance, at normal incidence, hold well below the gap and above the vibrations, and the polarisability is by Clausius and Mossotti's relation.", "The structure's stability wasn't tested in HSE06.", "The values leave out spin–orbit coupling.", "The remaining notes are on the crystal's structure and ground state.", "Nearly all the compounds of Ra from which the hull is built are copies of like elements' compounds, so a missing competing phase is likelier than usual.", "The gap of a halide in r²SCAN is typically 25 to 35% too narrow, by our tests.", "With spin–orbit coupling a gap in r²SCAN is usually too narrow, so it needn't be nearer the real one than the gap without."], "structure": {"cell": {"a": 6.391}, "sites": [["Ra", "4a", 0, 0, 0], ["F", "8c", 0.25, 0.25, 0.25]], "relaxed_in": "r²SCAN", "starting_structure": "a measured one from the Crystallography Open Database"}, "values": {"electronic_permittivity": 2.23, "refractive_index": 1.49, "principal_refractive_indices": [1.494, 1.494, 1.494], "birefringence": 0.0, "reflectance_below_the_gap": 0.039, "electronic_polarisability_Å3_per_formula_unit": 4.54, "electronic_permittivity_tensor": [[2.23, 0, 0], [0, 2.23, 0], [0, 0, 2.23]], "born_charges_e": [{"site": "Ra", "mean": 2.61}, {"site": "F", "mean": -1.3}]}, "ground_state": {"method": "r²SCAN", "program": "dft", "energy_above_hull_meV_per_atom": 0, "magnetic_order": "none"}, "run_times": {"this_property": ["HSE06 single point (3 atoms, 4×4×4 k-mesh): 6 s on 16 vCPUs (Intel Xeon).", "HSE06 DFPT permittivity and Born charges with their ground state (3 atoms, 4×4×4 k-mesh, further k-points of its own for the field's response): 14 s on 16 vCPUs (Intel Xeon).", "Together these used 5.3 vCPU-minutes."]}}